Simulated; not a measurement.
{"formula": "NaLiInF5", "space_group": "C2/c", "property": "band gap", "method": {"name": "HSE06, without phonons or spin–orbit coupling, but for the values that name the coupling", "program": "dft"}, "notes": ["Coordinates of k are in the reciprocal axes of the conventional cell."], "structure": {"cell": {"a": 6.659, "b": 9.284, "c": 7.627, "beta": 112.78}, "sites": [["Na", "4e", 0, 0.3524, 0.25], ["Li", "4e", 0, 0.6866, 0.25], ["In", "4a", 0, 0, 0], ["F", "4e", 0, 0.099, 0.25], ["F", "8f", 0.13, 0.1901, 0.6369], ["F", "8f", 0.1804, 0.4399, 0.9279]], "relaxed_in": "r²SCAN", "starting_structure": "a calculated one from the Alexandria database"}, "values": {"band_gap_eV": 7.27, "gap_type": "indirect", "valence_top_at": "zone-boundary point k = (0.5, 0.5, 0)", "conduction_bottom_at": "Γ", "least_direct_gap_eV": 7.36, "least_direct_gap_at": "Γ", "band_gap_with_spin_orbit_eV": 7.27}, "ground_state": {"method": "r²SCAN", "program": "dft", "energy_above_hull_meV_per_atom": 24, "band_gap_eV": 5.91, "magnetic_order": "none"}, "notes_on_the_results": {"notes": ["Spin–orbit coupling doesn't change the gap in r²SCAN on this structure, and so is taken not to change HSE06's."], "on_the_method": {"known_error": "In our tests on 19 halides to which it gave over 6 eV, HSE06 was 2 eV narrower than the measured gap on average."}}, "run_times": {"this_property": ["HSE06 single point with band energies (16 atoms, 24 k-points, bands at 3 k-points): 10 s on 16 vCPUs (Intel Xeon).", "r²SCAN+SOC single point with band energies (16 atoms, 45 k-points, with a search for the band edges over many further k-points): 13 s on 16 vCPUs (Intel Xeon).", "Together these used 6.1 vCPU-minutes.", "Of these, the runs added for a study of the band edges with spin–orbit coupling (methods run: r²SCAN+SOC) used 3.5 vCPU-minutes.", "A calculation may also rest on runs that weren't added for it."]}}